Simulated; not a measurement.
{"formula": "Cs4AmO5", "space_group": "I4", "property": "orbital make-up of the electronic states", "method": {"name": "r²SCAN, with Löwdin's projections of the states", "program": "our DFT code", "known_error": "In our tests on 61 crystals, our DFT code and VASP agreed within 0.05 eV on a centre and 1 point on a share nine times in ten, but another choice of orbitals often changes a share by 10 to 60% of itself, and typically moves a centre by 0.1 eV, or by 0.3 for an early metal's d and 0.7 for a metal's p."}, "notes": ["Our DFT code projects the states on free atoms' orbitals, made orthogonal by Löwdin's method, and our own script averages over energy, so counts and shares are approximate.", "A shell's centre is the mean energy of the middle 80% of its filled states, over all its element's atoms, and its marks are the means around their 10% and 90% points. Its count includes its share of the bonds, so a formally empty shell has one too.", "What a shell has below the lowest energy that is counted, as in the 2s bands of N, O and F, is left out, so its count can be short.", "Energies are from the valence-band top, and states are counted down to −12 eV, or −17 for Cs 5p. A shell may have gaps between its marks, so its centre is a mean and needn't be a level. Weight in a distant band can pull a mark far out, and the centre too.", "In reality the 5f states of Am are much changed by spin–orbit coupling and by correlation, which are left out, so their figures are only a rough guide.", "The shares of the highest filled and the lowest empty state are means over any states that are degenerate with them. Those within 0.3 eV can differ, since a flatter band nearby can outweigh that state.", "The rest of the states lies in shells that aren't named, such as most elements' outer s, or in no orbital, as between the atoms. Most metals' empty p shells aren't projected on, so their neighbours' counts and shares take in part of that weight.", "The empty d shell of Cs isn't projected on, so the other atoms' shares take in part of that weight.", "The d shell of Am is wide enough to take in part of the neighbours' states, so its weight in the filled states can be too high.", "These states are calculated without spin–orbit coupling, which would split Cs 5p.", "The remaining notes are on the crystal's structure and ground state.", "Nearly all the compounds of Am from which the hull is built are copies of like elements' compounds, so a missing competing phase is likelier than usual.", "A partly filled 5f shell has several states in r²SCAN, and a calculation can end in one that is up to 0.1 eV per atom above the lowest, with another gap and another ranking of the magnetic orders. In our tests against measurement, r²SCAN bound trivalent americium too weakly, by about 0.8 eV for each Am atom, and tetravalent by 0.4. So it can make americium divalent where it really isn't.", "r²SCAN puts the filled 5f levels of americium too high and the empty ones too low, so the real gap may be much wider than r²SCAN's, as it was by 1.5 to 2 eV in our tests of three dioxides.", "r²SCAN can choose the wrong magnetic order, or give one to a crystal that really has none."], "caution": "The crystal's structure or ground state is in some doubt; see the notes after the results.", "values": {"filled_shells": {"Cs 5p": {"electrons_per_atom": 5.9, "centre_eV": -8.23, "lower_mark_eV": -8.9, "upper_mark_eV": -7.6}, "Am 6d": {"electrons_per_atom": 1.7, "centre_eV": -3.08, "lower_mark_eV": -6.6, "upper_mark_eV": -2.1}, "Am 5f": {"electrons_per_atom": 5.8, "centre_eV": -1.9, "lower_mark_eV": -3.0, "upper_mark_eV": -0.3}, "O 2p": {"electrons_per_atom": 4.8, "centre_eV": -2.12, "lower_mark_eV": -3.4, "upper_mark_eV": -0.6}}, "shares_within_0.3_eV_of_the_valence_band_top_percent": {"O 2p": 58, "Am 5f": 36, "Am 6d": 1, "the rest": 5}, "shares_within_0.3_eV_of_the_conduction_band_bottom_percent": {"Am 5f": 67, "O 2p": 25, "Am 6d": 2, "the rest": 6}, "shares_of_the_highest_filled_state_percent": {"O 2p": 60, "Am 5f": 35, "Am 6d": 1, "the rest": 4}, "shares_of_the_lowest_empty_state_percent": {"Am 5f": 64, "O 2p": 31, "the rest": 4}}, "structure": {"cell": {"a": 9.079, "c": 5.782}, "sites": [["Cs", "8c", 0.095, 0.2978, 0], ["Am", "2a", 0, 0, 0.4794], ["O", "2a", 0, 0, 0.1107], ["O", "8c", 0.0735, 0.2061, 0.4956]], "relaxed_in": "r²SCAN", "starting_structure": "a guess, made by putting other elements into another crystal's structure, with its cell estimated from like compounds, by learned potentials and a fit to DFT's volumes"}, "ground_state": {"method": "r²SCAN", "program": "our DFT code", "energy_above_hull_meV_per_atom": 30, "magnetic_order": "antiferromagnetic"}, "notes_on_the_results": {"notes": ["The highest energy at which Cs 5p holds most of the states is −7.61 eV, and the next band begins 3.75 eV above that.", "The remaining notes are on the crystal's structure and ground state.", "The crystal lies 30 meV per atom above another structure of this formula, one built by analogy with a form of K₄UO₅, in space group P-1.", "The ground state's moments on americium are the spins alone, without the orbital moments that spin–orbit coupling brings. The real moments on americium, and their order, may be quite different, or they may vanish."]}, "run_times": {"this_property": ["Our DFT code, r²SCAN single point with density of states (20 atoms, 75 k-points, 486-point k-mesh for the density of states, spin-polarised): 24 min on 16 vCPUs (Intel Xeon)."]}}